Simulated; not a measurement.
{"material": "Hf0.5Zr0.5O2 with Zn on 6.25% of the cation sites and compensating vacancies on 3.12% of the O sites, stress-free", "series": ["Hf0.5Zr0.5O2 with 2 X on cation sites and 2 anion vacancies, in a cell of 32 formula units, stress-free: the element X changes", "Hf0.5Zr0.5O2 with n Zn on cation sites and n anion vacancies, in a cell of 32 formula units, stress-free: the number n changes", "Fluorite oxides with 2 Zn on cation sites and 2 anion vacancies, in a cell of 32 formula units, stress-free: the host changes"], "method": "Plane-wave PAW DFT in our DFT code, with static nuclei, in a neutral periodic cell of 32 formula units, Hf15Zr15Zn2O62. Structures were searched with the learned potential PET-MAD, which also proposed the steps, and relaxed on r²SCAN+rVV10's forces at the k-point (¼, ¼, ¼). Values in r²SCAN, PBEsol and LDA are each relaxed again in that functional, on its own lattice, and HSE06's are single points on the r²SCAN+rVV10 structures. Energies, gaps and charges are taken on four k-points that include Γ, after a search for lower electronic states, which also tries spin in the main method, and in the others if the gap is narrow. A gap is between the last filled and the first empty level there, a defect's included. The smooth cutoff is centred at 570 eV, or 510 eV in HSE06. The cell's edges are free and its angles held. The polar phase's long axis is a, its polar and spacer layers alternate along b, and its polar axis is c. Space groups are those of the pure oxides. The starting state was tested for a plateau by relaxing its atoms further, towards 0.001 eV/Å, and then its cell if they moved, and any fall of over 0.5 meV per formula unit was kept. The reversed states and any minimum on a route weren't tested so. The cations are in one fixed quasi-random arrangement. Coordinations are Hoppe's effective ones, with their weighted bond lengths. The dopants' and vacancies' sites aren't searched again in the reversed state, so it can differ in energy. Uniform reversal is a climbing elastic band on which the rows of anions along c are held in step, as is the ions' net shift along a and b. The atoms are otherwise free. A barrier is its top over the starting state. That top wasn't tested for a second unstable direction, so a lower way may lie beside it. The polarisation is half the charge that a reversal moves along c, by Berry phases. Those phases, and the images' and the reversed state's energies, are at (¼, ¼, ¼). The steepest slope is the field along c at which the band's own path would run downhill throughout. Nothing is relaxed in a field, so it only estimates the intrinsic coercive field. Real films switch by nuclei and moving walls, at lower fields. The free path holds no atoms, and its barrier depends on the cell's size. It was searched with PET-MAD, on which its way between the saddles rests. The other methods have only the saddle that is highest in the main one.", "known_errors": ["The checks against measurements give mean differences, for r²SCAN+rVV10 unless another method is named. Our marks were set beforehand. A value's is in brackets, and changes between compositions or stresses have to be within 50% of their size, with 80% going the right way.", "The polarisation by the tetragonal route, against spontaneous ones inferred from Y-doped HfO2 films: 12% off on 3 values (mark 20%). This met our marks.", "That polarisation, against √3 times the remanent one of (111) HfO2 films with Ce, Y or Zr: 2.1 times as large on 5 values (mark 20%); the changes are 46% off; 2 of 2 go the right way. This missed our marks. A remanent value counts only the part of a film that is polar and switches.", "The steepest slope of a uniform reversal's energy against its polarisation, on the route where it's least, against the coercive fields along c of (111) HfO2 films with Ce, Y or Zr: 7.7 times as large on 5 values (mark 50%). This missed our marks. Films switch by nuclei and moving walls.", "Barriers have no measured values. Other dopants weren't checked, nor the effects of vacancies or strain.", "VASP's r²SCAN+rVV10 differs by 4% on 22 barriers (of 74 meV per formula unit on average).", "In undoped crystals, on 24 barriers (of 106 meV per formula unit on average), the differences from the RPA are 5% for r²SCAN+rVV10, 7% for r²SCAN, 5% for PBEsol, 9% for LDA and 12% for HSE06.", "The free path is searched twice, the second time harder, and the lower sound one is kept. ", "Our DFT code warns that the Berry phases' mesh is coarse, but 2×2×4 k-points changed 15 polarisations by 0.3% at most.", "Another quasi-random arrangement of the dopants changed 48 uniform barriers by 11% on average, and 37 meV per formula unit at most."], "starting_state": {"r²SCAN+rVV10": {"a_b_c_A": [5.225, 5.044, 5.079], "volume_per_cation_site_A3": 33.47, "by_element": {"Zn": {"coordination": 4.8, "bond_A": 2.065, "bader_charge_e": 1.37}, "Hf": {"coordination": 6.6, "bond_A": 2.123, "bader_charge_e": 2.72}, "Zr": {"coordination": 6.6, "bond_A": 2.141, "bader_charge_e": 2.69}, "O": {"coordination": 3.4, "bond_A": 2.128, "bader_charge_e": -1.35}}, "mean_anion_shifts_from_fluorite_A": {"tetragonal_along_a": 0.318, "polar_along_c": 0.243, "antipolar_along_c": 0.253}}, "gap_eV": {"r²SCAN+rVV10": 4.03, "HSE06": 5.21}}, "uniform_reversal": {"by the tetragonal structure": {"motion": "The threefold oxygens go back through their fluorite sites, and the same layers end polar.", "barrier_meV_per_formula_unit": {"r²SCAN": 38.2, "PBEsol": 35.3, "LDA": 29.0, "HSE06": 36.8}, "polarisation_uC_per_cm2": {"r²SCAN+rVV10": 45.5, "r²SCAN": 44.1, "PBEsol": 46.2, "LDA": 47.6}, "steepest_slope_as_a_field_there_and_back_MV_per_cm": {"r²SCAN+rVV10": [10.6, 8.4], "r²SCAN": [10.6, 8.1], "PBEsol": [10.2, 8.5], "LDA": [9.4, 7.1]}, "reversed_state's_energy_meV_per_formula_unit": {"r²SCAN+rVV10": 6.0, "r²SCAN": 5.0, "PBEsol": 4.9, "LDA": 6.2}, "r²SCAN+rVV10": {"band": "It began as a straight one by the undistorted tetragonal structure, since a band by way of the relaxed tetragonal minimum was higher.", "anions'_mean_travel_against_the_cations_A": 0.497, "effective_charge_of_an_anion_over_that_travel_e": -1.97, "images": {"charge_switched_uC_per_cm2": [0.0, 5.8, 11.6, 18.7, 28.6, 36.0, 46.5, 58.3, 64.2, 71.8, 78.9, 85.2, 90.9], "energy_meV_per_formula_unit": [0.0, 5.5, 17.8, 30.7, 36.2, 34.9, 33.0, 34.9, 34.5, 31.0, 21.7, 11.0, 6.0], "largest_force_left_eV_per_A": 0.03}}, "top": {"r²SCAN+rVV10": {"a_b_c_A": [5.182, 5.069, 5.068], "volume_per_cation_site_A3": 33.28, "by_element": {"Zn": {"coordination": 4.5, "bond_A": 2.063, "bader_charge_e": 1.38}, "Hf": {"coordination": 6.4, "bond_A": 2.121, "bader_charge_e": 2.73}, "Zr": {"coordination": 6.5, "bond_A": 2.147, "bader_charge_e": 2.69}, "O": {"coordination": 3.3, "bond_A": 2.13, "bader_charge_e": -1.36}}, "mean_anion_shifts_from_fluorite_A": {"tetragonal_along_a": 0.255, "polar_along_c": 0.078, "antipolar_along_c": 0.067}}, "gap_eV": {"r²SCAN+rVV10": 4.25, "HSE06": 5.42}}}, "with the layers changing roles": {"motion": "The spacer layers turn polar as the polar ones turn into spacers. Halfway is the Pbcn structure, or the tetragonal one where the antipolar shift vanishes.", "barrier_meV_per_formula_unit": {"r²SCAN+rVV10": 51.0, "r²SCAN": 48.8, "PBEsol": 48.7, "LDA": 48.6, "HSE06": 49.1}, "polarisation_uC_per_cm2": {"r²SCAN+rVV10": 45.0, "r²SCAN": 43.0, "PBEsol": 45.2, "LDA": 47.0}, "steepest_slope_as_a_field_there_and_back_MV_per_cm": {"r²SCAN+rVV10": [9.5, 4.4], "r²SCAN": [9.8, 4.7], "PBEsol": [9.4, 4.3], "LDA": [8.8, 3.2]}, "reversed_state's_energy_meV_per_formula_unit": {"r²SCAN+rVV10": 38.4, "r²SCAN": 36.0, "PBEsol": 37.6, "LDA": 42.4}, "antipolar_shift_near_halfway_A": {"r²SCAN+rVV10": 0.0, "r²SCAN": 0.0, "PBEsol": 0.0, "LDA": 0.0}, "r²SCAN+rVV10": {"anions'_mean_travel_against_the_cations_A": 0.492, "effective_charge_of_an_anion_over_that_travel_e": -1.97, "images": {"charge_switched_uC_per_cm2": [0.0, 2.0, 7.4, 13.1, 19.9, 27.3, 37.0, 47.7, 58.4, 65.6, 71.7, 77.5, 82.6, 86.6, 90.0], "energy_meV_per_formula_unit": [0.0, 0.9, 8.3, 19.5, 29.5, 34.2, 32.7, 30.0, 38.2, 48.1, 51.0, 48.1, 44.1, 41.3, 38.4], "largest_force_left_eV_per_A": 0.07}}, "top": {"r²SCAN+rVV10": {"a_b_c_A": [5.212, 5.072, 5.073], "volume_per_cation_site_A3": 33.53, "by_element": {"Zn": {"coordination": 4.3, "bond_A": 2.048, "bader_charge_e": 1.37}, "Hf": {"coordination": 6.3, "bond_A": 2.112, "bader_charge_e": 2.73}, "Zr": {"coordination": 6.3, "bond_A": 2.137, "bader_charge_e": 2.69}, "O": {"coordination": 3.2, "bond_A": 2.124, "bader_charge_e": -1.35}}, "mean_anion_shifts_from_fluorite_A": {"tetragonal_along_a": 0.289, "polar_along_c": -0.143, "antipolar_along_c": 0.129}}, "gap_eV": {"r²SCAN+rVV10": 4.03, "HSE06": 5.17}}}, "across the cation planes": {"motion": "The threefold oxygens go on through a plane of cations, by the Pbcm structure. That moves charge the opposite way to the other two routes.", "barrier_meV_per_formula_unit": {"r²SCAN+rVV10": 159.6, "r²SCAN": 169.4, "PBEsol": 157.5, "LDA": 157.5, "HSE06": 184.1}, "polarisation_uC_per_cm2": {"r²SCAN+rVV10": 69.5, "r²SCAN": 70.4, "PBEsol": 69.1, "LDA": 69.8}, "steepest_slope_as_a_field_there_and_back_MV_per_cm": {"r²SCAN+rVV10": [20.4, 13.5], "r²SCAN": [21.1, 14.3], "PBEsol": [21.0, 14.3], "LDA": [21.7, 14.6]}, "reversed_state's_energy_meV_per_formula_unit": {"r²SCAN+rVV10": 23.3, "r²SCAN": 23.5, "PBEsol": 22.7, "LDA": 23.3}, "r²SCAN+rVV10": {"anions'_mean_travel_against_the_cations_A": 0.753, "effective_charge_of_an_anion_over_that_travel_e": -1.99, "images": {"charge_switched_uC_per_cm2": [0.0, 7.4, 17.4, 29.1, 45.1, 64.7, 84.9, 103.8, 120.2, 131.5, 139.0], "energy_meV_per_formula_unit": [0.0, 8.9, 46.5, 94.6, 141.3, 159.4, 143.3, 102.2, 56.9, 32.6, 23.3], "largest_force_left_eV_per_A": 0.05}}, "top": {"r²SCAN+rVV10": {"a_b_c_A": [5.256, 4.988, 5.01], "volume_per_cation_site_A3": 32.84, "by_element": {"Zn": {"coordination": 5.1, "bond_A": 2.075, "bader_charge_e": 1.37}, "Hf": {"coordination": 6.1, "bond_A": 2.111, "bader_charge_e": 2.71}, "Zr": {"coordination": 6.1, "bond_A": 2.123, "bader_charge_e": 2.67}, "O": {"coordination": 3.1, "bond_A": 2.105, "bader_charge_e": -1.35}}, "mean_anion_shifts_from_fluorite_A": {"tetragonal_along_a": 0.33, "polar_along_c": 0.583, "antipolar_along_c": 0.58}}, "gap_eV": {"r²SCAN+rVV10": 3.59, "HSE06": 4.77}}}}, "easiest_uniform_route": {"r²SCAN+rVV10": "by the tetragonal structure", "r²SCAN": "by the tetragonal structure", "PBEsol": "by the tetragonal structure", "LDA": "by the tetragonal structure", "HSE06": "by the tetragonal structure"}, "lowest_free_path_found": {"search": "PET-MAD relaxed 14 paths, towards 3 reversed states. The one that was kept, by its r²SCAN+rVV10 top, began as the route by the tetragonal structure, taken as a moving front. It has 3 high summits in PET-MAD, of which r²SCAN+rVV10 refined 1.", "barrier_meV_per_formula_unit": {"r²SCAN+rVV10": 25.2, "r²SCAN": 25.6, "PBEsol": 23.8, "LDA": 19.6, "HSE06": 23.3}, "r²SCAN+rVV10": {"barrier_eV_per_cell": 0.81, "barrier_over_the_lowest_uniform_one": 0.69, "rows_of_oxygen_at_the_top": {"under a fifth of the way": 0, "on their way": 7, "over four fifths of the way": 1}}, "top": {"r²SCAN+rVV10": {"a_b_c_A": [5.19, 5.073, 5.074], "volume_per_cation_site_A3": 33.4, "by_element": {"Zn": {"coordination": 4.3, "bond_A": 2.05, "bader_charge_e": 1.37}, "Hf": {"coordination": 6.5, "bond_A": 2.123, "bader_charge_e": 2.73}, "Zr": {"coordination": 6.5, "bond_A": 2.144, "bader_charge_e": 2.69}, "O": {"coordination": 3.3, "bond_A": 2.13, "bader_charge_e": -1.36}}, "mean_anion_shifts_from_fluorite_A": {"tetragonal_along_a": 0.263, "polar_along_c": -0.094, "antipolar_along_c": -0.088}}, "gap_eV": {"r²SCAN+rVV10": 4.24, "HSE06": 5.38}}}, "changes": {"from": "Hf0.5Zr0.5O2, stress-free", "the barrier to uniform reversal by the tetragonal structure, in meV per formula unit": {"r²SCAN+rVV10": -25.9, "r²SCAN": -22.9, "PBEsol": -23.9, "LDA": -27.9, "HSE06": -22.6, "methods_agree_on_the_sign": "yes"}, "the barrier to uniform reversal with the layers changing roles, in meV per formula unit": "Not compared, as the two cases' bands pass by different structures halfway.", "the barrier to uniform reversal across the cation planes, in meV per formula unit": {"r²SCAN+rVV10": 11.4, "r²SCAN": 7.6, "PBEsol": 5.1, "LDA": 9.2, "HSE06": 2.6, "methods_agree_on_the_sign": "yes"}, "the barrier on the lowest free path found, in meV per formula unit": {"methods_agree_on_the_sign": "yes", "note": "The two paths lead to different reversed states, by different routes, which the methods can rank differently."}, "the polarisation that reverses by the tetragonal structure, in μC/cm²": {"r²SCAN+rVV10": -8.3, "r²SCAN": -7.9, "PBEsol": -8.3, "LDA": -9.1, "methods_agree_on_the_sign": "yes"}, "the polarisation that reverses across the cation planes, in μC/cm²": {"r²SCAN+rVV10": 2.2, "r²SCAN": 1.9, "PBEsol": 2.1, "LDA": 3.1, "methods_agree_on_the_sign": "yes"}}, "r²SCAN+rVV10_structure_at_the_top_by_the_tetragonal_structure": {"cell_A": [[10.364, 0.0, 0.0], [0.0, 10.139, 0.0], [0.0, 0.0, 10.136]], "fractional_positions": {"Zn": "0.0215 0.0312 0.0071; 0.2484 0.4874 0.2734", "Hf": "0.0046 0.0055 0.5071; 0.9893 0.2459 0.7601; 0.0057 0.4956 0.5088; 0.9814 0.7328 0.2698; 0.2515 0.2496 0.5124; 0.2492 0.7463 0.4978; 0.4966 0.2567 0.2664; 0.4919 0.2482 0.7571; 0.4988 0.4980 0.0182; 0.5036 0.5040 0.5088; 0.4870 0.7411 0.2612; 0.7385 0.0121 0.7567; 0.7556 0.2439 0.0116; 0.7553 0.2461 0.5048; 0.7387 0.7415 0.0237", "Zr": "0.0009 0.2498 0.2558; 0.0123 0.5120 0.0108; 0.0025 0.7394 0.7475; 0.2562 0.0110 0.2689; 0.2422 0.0036 0.7645; 0.2594 0.2553 0.0134; 0.2460 0.5019 0.7596; 0.2567 0.7484 0.0038; 0.5057 0.0034 0.0126; 0.5054 0.0049 0.5071; 0.4916 0.7431 0.7559; 0.7585 0.9963 0.2541; 0.7471 0.4919 0.2608; 0.7462 0.5023 0.7656; 0.7491 0.7547 0.5157", "O": "0.1559 0.1299 0.1444; 0.1085 0.1276 0.3908; 0.1415 0.1293 0.6382; 0.1110 0.1535 0.8860; 0.0948 0.3942 0.1520; 0.1500 0.3790 0.4065; 0.0895 0.3858 0.6576; 0.1663 0.4009 0.9135; 0.1155 0.6854 0.1261; 0.0975 0.6283 0.3903; 0.1451 0.6314 0.6313; 0.1119 0.6323 0.8770; 0.1452 0.8758 0.3742; 0.0933 0.8836 0.6415; 0.1294 0.8923 0.9119; 0.4075 0.1262 0.1404; 0.3590 0.1241 0.3908; 0.3938 0.1136 0.6395; 0.3541 0.1186 0.8901; 0.3556 0.3775 0.1506; 0.4073 0.3604 0.4116; 0.3386 0.3576 0.6558; 0.4105 0.3644 0.8995; 0.3913 0.6345 0.1256; 0.3521 0.6185 0.3834; 0.3934 0.6153 0.6350; 0.3579 0.6192 0.8831; 0.3321 0.8786 0.1419; 0.3994 0.8702 0.3953; 0.3358 0.8593 0.6493; 0.4061 0.8692 0.8946; 0.6559 0.1186 0.1334; 0.6076 0.1323 0.3867; 0.6408 0.1392 0.6361; 0.6020 0.1312 0.8859; 0.6020 0.3737 0.1465; 0.6503 0.3825 0.4018; 0.5875 0.3943 0.6581; 0.6614 0.3858 0.9052; 0.6358 0.6184 0.1420; 0.6005 0.6334 0.3885; 0.6454 0.6341 0.6392; 0.6033 0.6315 0.8912; 0.5955 0.8696 0.1446; 0.6548 0.8862 0.3980; 0.5938 0.8873 0.6490; 0.6786 0.8900 0.9046; 0.9074 0.1111 0.1366; 0.8574 0.1202 0.3851; 0.8915 0.1162 0.6330; 0.8533 0.1236 0.8802; 0.8451 0.3520 0.1531; 0.8998 0.3684 0.3967; 0.8365 0.3618 0.6490; 0.9088 0.3834 0.8938; 0.8828 0.6033 0.1447; 0.8492 0.6225 0.3910; 0.8966 0.6121 0.6394; 0.8615 0.6560 0.8901; 0.8590 0.8562 0.1401; 0.9000 0.8699 0.4001; 0.8444 0.8627 0.6689"}}, "run_times": ["tighter r²SCAN+rVV10 relaxations of the phases in our DFT code, 12 runs (94 atoms): 48 to 172 s each on 8 vCPUs (AMD EPYC, Intel Xeon).", "one route's r²SCAN+rVV10 relaxations and elastic bands in our DFT code, with starts and steps from PET-MAD, 4 runs (94 atoms): 1,049 to 3,680 s each on 8 vCPUs (AMD EPYC, Intel Xeon).", "a search for paths with PET-MAD, and its r²SCAN+rVV10 saddles in our DFT code, 2 runs (94 atoms): 827 to 1,382 s each on 16 vCPUs (AMD EPYC, Intel Xeon).", "r²SCAN+rVV10 single points in our DFT code, with a search for lower electronic states and Bader charges (94 atoms): 935 s on 16 vCPUs (Intel Xeon).", "the phases, bands and saddle relaxed again in r²SCAN, in our DFT code, with steps from PET-MAD (94 atoms): 3,147 s on 8 vCPUs (Intel Xeon).", "tighter r²SCAN relaxations of the phases in our DFT code (94 atoms): 730 s on 8 vCPUs (Intel Xeon).", "r²SCAN single points in our DFT code, with a search for lower electronic states (94 atoms): 596 s on 8 vCPUs (AMD EPYC).", "the phases, bands and saddle relaxed again in PBEsol, in our DFT code, with steps from PET-MAD (94 atoms): 1,933 s on 8 vCPUs (AMD EPYC).", "tighter PBEsol relaxations of the phases in our DFT code (94 atoms): 536 s on 8 vCPUs (Intel Xeon).", "PBEsol single points in our DFT code, with a search for lower electronic states (94 atoms): 169 s on 16 vCPUs (Intel Xeon).", "the phases, bands and saddle relaxed again in LDA, in our DFT code, with steps from PET-MAD (94 atoms): 2,463 s on 8 vCPUs (Intel Xeon).", "tighter LDA relaxations of the phases in our DFT code (94 atoms): 494 s on 8 vCPUs (Intel Xeon).", "LDA single points in our DFT code, with a search for lower electronic states (94 atoms): 409 s on 8 vCPUs (AMD EPYC).", "HSE06 single points in our DFT code, with a search for lower electronic states (94 atoms): 2,832 s on 16 vCPUs (Intel Xeon).", "r²SCAN+rVV10 single points in our DFT code, with a search for lower electronic states and Berry phases (94 atoms): 3,909 s on 16 vCPUs (Intel Xeon).", "r²SCAN single points in our DFT code, with a search for lower electronic states and Berry phases (94 atoms): 3,235 s on 8 vCPUs (Intel Xeon).", "PBEsol single points in our DFT code, with a search for lower electronic states and Berry phases (94 atoms): 1,002 s on 16 vCPUs (Intel Xeon).", "LDA single points in our DFT code, with a search for lower electronic states and Berry phases (94 atoms): 599 s on 8 vCPUs (Intel Xeon).", "r²SCAN+rVV10 single points in our DFT code, with a search for lower electronic states, 2 runs (94 atoms): 138 to 354 s each on 16 vCPUs (Intel Xeon)."]}